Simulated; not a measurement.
{"property": "capture of carriers at a defect's level", "host": "monoclinic HfO₂", "formula": "HfO2", "space_group": "P2_1/c", "defect": "Ba on a site of Hf next to W on a site of Hf", "symbol": "Ba_Hf–W_Hf", "level": "(0/-1)", "series": ["Capture at the levels of Ba_Hf–W_Hf in monoclinic HfO₂", "Capture at the (0/-1) level of Ba_Hf in monoclinic HfO₂, alone and with a neighbouring defect", "Capture at the (0/-1) level of W_Hf in monoclinic HfO₂, alone and with a neighbouring defect"], "method": "Every value is calculated by DFT, and not measured, in our plane-wave PAW DFT code. Each is under its method's name: the screened hybrid HSE06; DD-r²SCAN, which is r²SCAN with a share of 1/ε∞ = 0.22 of unscreened exact exchange; the middle-range hybrid HISS; or plain r²SCAN, whose gap is too narrow. The cell has 144 sites, on r²SCAN's lattice, with one mean-value k-point and smooth cutoffs centred on 510 eV (HSE06 and HISS) and 540 eV (DD-r²SCAN and r²SCAN). Each charge's start came from a search of many sites, shapes and spins in r²SCAN and HSE06, on an earlier build. HSE06 relaxed those starts. To find two states that a downhill path joins, one charge's structure is then given the other charge and relaxed. Each method relaxed both states at those spins, and followed each along the line through the minima, with closed shells kept unpolarised. Lower electronic states were searched for at both minima's structures, and not at the other points. The points take a looser SCF tolerance than the default, which moved a test's energy by under 0.2 meV. Where the carrier leaves its orbital on the defect, the difference of the two curves is extended as a straight line. Levels have Kumagai and Oba's correction (Phys. Rev. B 89, 195205), and count from that method's own band edges. The ions beyond the cell are added, as a second vibration that a point charge displaces, to the relaxation energies, Huang–Rhys factors, light, barriers and cross-sections. Cross-sections follow Alkauskas, Yan and Van de Walle (Phys. Rev. B 90, 075202), on each method's anharmonic curves. All take HSE06's electron–phonon coupling with the bands within 26 meV of the edge, uncorrected for the cell's charge, and a point charge's Sommerfeld factor at HSE06's harmonic mean mass. That analysis is by our own code. There is no spin–orbit coupling, dispersion term, vibrational entropy or narrowing of the gap by vibrations.", "lab_check": {"result": "This kind missed most of the marks that were set before it was compared with measurements. Only its levels passed. The figures are HSE06's, mostly for Si, Ge and GaN, and no gate oxide or silicon nitride was checked.", "levels": "Passed in HSE06 and DD-r²SCAN, and missed in the other two. 55 of 57 were found, and missed by 0.13 eV on average (10% of the gap), and by up to 0.67. DD-r²SCAN's missed by 0.13, HISS's by 0.18 and r²SCAN's by 0.28. Differences within a host missed by 0.14 eV, which is 90% of their mean size, though those over 0.2 eV had the right sign in 93% of pairs. The only three in oxides (Ga₂O₃ and ZnO) were all about 0.4 eV too shallow (34 to 71% of their depth). HSE06's gaps of GaN and AlN are 8% too narrow, and the other hybrids' 5 to 16% too wide. Oxides' gaps may be further off.", "relaxation_energies": "Missed. 20 were too large by 0.17 eV on average (53% of the measured mean), as an offset and not a factor, and the other hybrids' were larger still. In GaN about 0.07 eV of that comes from how the measured ones are defined. Changes within a host were good to 28%, and those over 0.1 eV had the right sign in 96% of pairs. Ten phonon energies were 37% too low, largely as they leave out the ions beyond the cell.", "light": "Missed. All 16 energies were too low, by 0.45 eV on average (17%; DD-r²SCAN's missed by 12% and HISS's by 11%) and by up to 1.3 in ZnO, though changes over 0.2 eV within a host all had the right sign. Ten widths in GaN were within 11% on average, but their order was unreliable.", "cross_sections": "Missed badly. 30 of 44 got a value. The 16 that release under three times their relaxation energy were off by a median factor of 10, and by up to 10⁵. The other 14 were off by a median factor of about 6,000, and by up to 10¹⁰ or more, nearly all too low, as were all 7 at attractive centres.", "barriers": "Missed. The cross-sections' own had a value for only 11, which missed by 0.02 eV on average, or as much as their size. Of the 16 classical barriers on the curves, 8 were under 0.1 eV, and the rest were 0.12 to 2.3 eV. So a high barrier or a small cross-section here doesn't show that the real capture is slow."}, "known_error": "A random sample, of 69 levels of 25 defects, was repeated in HSE06 in a cell about twice as large, at one k-point. In gaps over 2 eV the levels moved by 0.3% of the gap on average, the relaxation energies by 1.5% of their mean and the barriers by 5% of theirs. In narrower gaps those were 1.3%, 7% and 27%, the last mostly in a few cases. Cross-sections typically moved under twofold, but at worst by over 10⁵ (in Ge). By the later, fuller set of those repeats, about one in nine distances between the minima, and one in seven Huang–Rhys factors, moved by 10% or more. Searching 26 crossings in all coordinates changed their barriers by about 20% of their mean, and lowered 5 by over 0.1 eV. In a small cell, VASP's HSE06 repeated 172 sums of the two relaxation energies to 0.3% of their mean in the wider gaps, and to 0.5% in the narrower. In one more it ended in another electronic state, and was 55% higher. A barrier that rests on an extended curve is rough. Searching 61 defects again, with three times the random moves, found a lower state at 7 of their 183 stable charges (4%).", "definitions": "Q is the mass-weighted distance along the straight line from the higher charge's minimum (x = 0) to the lower's (x = 1). A charge's relaxation energy is its energy at the other's structure above its own minimum. Its phonon energy is from the cell's curvature along Q about that minimum, and its Huang–Rhys factor counts the phonons in its relaxation. A barrier on the curves is the least classical energy at which the two states meet, with the carrier at its band's edge. Tunnelling or a crossing off the line can make a real activation energy far lower, and a repulsive centre's field adds to it. Marcus's is (released − λ)²/4λ, for the mean relaxation energy λ, where the two are within twofold. A capture is inverted if it releases more than the final charge's relaxation energy. Light's energies are vertical ones, between the level and that band's edge. They're given where they lie in the gap and both charges keep the carrier on the defect, and don't show that it glows. A width is at half height, for a Gaussian. It takes one vibration along the line for all those in the cell, and so is narrower than they would give wherever soft and stiff ones both take part. A cross-section is for direct capture by many phonons alone, into one final structure, and is the coefficient over √(3kT/m), with the density-of-states mass. It leaves out capture through excited or hydrogen-like states, other vibrations, Auger capture and light, so a real one can be far larger. The carrier is taken to be in its band, though many oxides trap holes by themselves. A host's atom between the sites, with an empty site beside it, has sometimes just swung aside by about 1 Å, with its bonds whole. A small v is a vacancy.", "notes_with_values_in_HSE06_unless_they_name_another_method": ["In this host HSE06 traps a hole with no defect, about 0.11 eV from its band's edge. So a defect binds one only by as much as its level is deeper than that.", "Some of these results are doubtful; see the notes after them."], "band_gap_eV": {"HSE06": 5.72, "DD-r²SCAN": 6.58, "HISS": 6.58, "r²SCAN": 4.59}, "level_above_valence_band_eV": {"HSE06": 3.44, "DD-r²SCAN": 3.79, "HISS": 3.84, "r²SCAN": 2.78}, "distance_between_the_minima_u½Å": {"HSE06": 4.22, "DD-r²SCAN": 4.45, "HISS": 4.17, "r²SCAN": 4.28}, "longest_move_of_an_atom_Å": {"HSE06": 0.39, "DD-r²SCAN": 0.42, "HISS": 0.39, "r²SCAN": 0.41}, "part_of_each_relaxation_energy_from_ions_beyond_the_cell_eV": 0.28, "states": [{"charge": 0, "net_spin_μB": 0, "structure_in_HSE06": "One Ba lies 0.32 Å from a 7-fold site of Hf, with 8 O at 2.35 to 3.27 Å. One W lies on a 7-fold site of Hf, with 7 O at 1.81 to 2.33 Å. Those two atoms are 3.38 Å apart. Of the host's other atoms, these have drawn apart: Hf–O from 2.25 to 2.93 Å.", "relaxation_energy_eV": {"HSE06": 1.02, "DD-r²SCAN": 1.08, "HISS": 1.12, "r²SCAN": 0.93}, "phonon_energy_meV": {"HSE06": 20, "DD-r²SCAN": 20, "HISS": 22, "r²SCAN": 19}, "Huang_Rhys_factor": {"HSE06": 40.0, "DD-r²SCAN": 43.0, "HISS": 42.0, "r²SCAN": 38.0}}, {"charge": -1, "net_spin_μB": 1, "structure_in_HSE06": "One Ba lies on a 7-fold site of Hf, with 7 O at 2.35 to 2.58 Å. One W lies on a 7-fold site of Hf, with 7 O at 1.86 to 2.29 Å. Those two atoms are 3.35 Å apart.", "relaxation_energy_eV": {"HSE06": 1.05, "DD-r²SCAN": 1.1, "HISS": 1.12, "r²SCAN": 1.0}, "phonon_energy_meV": {"HSE06": 22, "DD-r²SCAN": 21, "HISS": 22, "r²SCAN": 21}, "Huang_Rhys_factor": {"HSE06": 39.0, "DD-r²SCAN": 42.0, "HISS": 41.0, "r²SCAN": 38.0}}], "electron_capture": {"reaction": "Ba_Hf–W_Hf(0) + e⁻ → Ba_Hf–W_Hf(-1)", "centre": "neutral", "energy_released_eV": {"HSE06": 2.28, "DD-r²SCAN": 2.79, "HISS": 2.74, "r²SCAN": 1.81}, "barrier_rests_on_an_extended_curve_in": "HSE06 and r²SCAN", "Marcus's_barrier_eV": {"HSE06": 0.37, "DD-r²SCAN": 0.66, "HISS": 0.58, "r²SCAN": 0.18}, "emitted_light_eV": {"HSE06": 1.23, "DD-r²SCAN": 1.69, "HISS": 1.62, "r²SCAN": 0.81}, "its_width_at_0_K_eV": {"HSE06": 0.44, "DD-r²SCAN": 0.44, "HISS": 0.45, "r²SCAN": 0.43}, "absorbed_light_that_frees_the_carrier_eV": {"HSE06": 3.3, "DD-r²SCAN": 3.87, "HISS": 3.86, "r²SCAN": 2.74}, "doubts_on_the_cross_section": "With the coupling at Ba_Hf–W_Hf(0) instead, HSE06 gives 8.3e-21 cm².", "direct_multiphonon_cross_section_at_300_K_cm²": {"HSE06": 4.4e-19, "DD-r²SCAN": 1.1e-22, "HISS": 9.3e-22, "r²SCAN": 1.6e-16}, "its_range_among_the_hybrids_in_decades": 3.6, "in_HSE06": {"coupling_eV_per_u½Å": 0.021, "coupling_taken_at": "Ba_Hf–W_Hf(-1)", "Sommerfeld_factor_at_300_K": 1.0, "coefficient_at_300_K_cm³_per_s": 4.1e-12, "cross_section_cm²": {"150 K": 1e-19, "450 K": 2e-18}, "its_activation_energy_near_300_K_eV": 0.08}}, "hole_capture": {"reaction": "Ba_Hf–W_Hf(-1) + h⁺ → Ba_Hf–W_Hf(0)", "centre": "attractive", "energy_released_eV": {"HSE06": 3.44, "DD-r²SCAN": 3.79, "HISS": 3.84, "r²SCAN": 2.78}, "barrier_on_the_curves_eV": {"DD-r²SCAN": "over 2.5", "HISS": "over 2.5"}, "Marcus's_barrier_eV": {"HSE06": 1.39, "DD-r²SCAN": 1.67, "HISS": 1.64, "r²SCAN": 0.86}, "emitted_light_eV": {"HSE06": 2.42, "DD-r²SCAN": 2.71, "HISS": 2.71, "r²SCAN": 1.85}, "its_width_at_0_K_eV": {"HSE06": 0.44, "DD-r²SCAN": 0.45, "HISS": 0.46, "r²SCAN": 0.43}, "absorbed_light_that_frees_the_carrier_eV": {"HSE06": 4.49, "DD-r²SCAN": 4.89, "HISS": 4.96, "r²SCAN": 3.78}, "doubts_on_the_cross_section": "In HSE06 the capture releases over three times its relaxation energy, where one vibration gives far too little, and other routes usually take over. An attractive centre often captures much faster through its hydrogen-like states.", "direct_multiphonon_cross_section_at_300_K_cm²": {"HSE06": "under 1e-24", "DD-r²SCAN": "under 1e-24", "HISS": "under 1e-24", "r²SCAN": 4.7e-23}, "in_HSE06": {"coupling_eV_per_u½Å": 0.023, "coupling_taken_at": "Ba_Hf–W_Hf(0)", "Sommerfeld_factor_at_300_K": 15.0}}, "agreement_between_methods": {"the_level_lies": {"in the gap's upper half": "HSE06, DD-r²SCAN, HISS and r²SCAN"}, "the_lower_barrier_on_the_curves_is": {"the electron's": "HSE06, DD-r²SCAN, HISS and r²SCAN"}, "the_electron's_capture_is": {"inverted": "HSE06, DD-r²SCAN, HISS and r²SCAN"}, "the_hole's_capture_is": {"inverted": "HSE06, DD-r²SCAN, HISS and r²SCAN"}, "range_of_λ_among_the_hybrids_as_percent_of_its_mean": 8}, "atoms_in_HSE06": {"orbital_that_takes_the_carrier": "By Löwdin's projections at x = 0.5 and one k-point, which can make like atoms differ, it has 64% on W1 (mostly d) and 10% on O1 (mostly p), and 1% on the half of the atoms that is furthest from the defect.", "bonds_and_near_distances_that_change_most_Å_from_0_to_-1": ["Hf1–O5 2.933 → 2.433", "O5–W1 2.061 → 2.288", "Hf2–O1 2.265 → 2.087", "O13–Ba1 3.269 → 3.387", "Hf3–O4 2.406 → 2.290", "O7–W1 2.326 → 2.238"], "columns": "atom | place at x = 0, in Å from the defect's middle | move to x = 1, in Å | moments at x = 0 and 1, in μB | Bader charges likewise", "nearest_atoms": ["Ba1 | -1.16 0.17 -1.22 | -0.10 0.02 0.05 | 0.00 0.01 | 1.56 1.55", "W1 | 1.16 -0.17 1.22 | -0.01 0.07 -0.07 | 0.00 0.74 | 3.19 2.84", "O1 | -0.28 0.93 1.08 | -0.15 0.03 0.06 | 0.00 0.06 | -1.15 -1.24", "O2 | 0.87 -0.85 -0.50 | 0.00 0.21 -0.11 | 0.00 0.01 | -1.24 -1.25", "O3 | -0.01 -1.52 1.80 | -0.01 -0.04 -0.03 | 0.00 0.03 | -1.24 -1.30", "O4 | 1.84 1.28 2.45 | -0.07 0.08 0.05 | 0.00 0.02 | -1.34 -1.36", "O5 | 2.93 -0.94 0.51 | -0.01 -0.27 -0.29 | 0.00 0.02 | -1.32 -1.36", "O6 | 2.14 -1.10 2.78 | 0.05 0.04 -0.09 | 0.00 0.02 | -1.33 -1.36", "O7 | 2.17 1.48 -0.07 | 0.02 0.00 0.03 | 0.00 0.01 | -1.38 -1.38", "O8 | -0.21 2.24 -1.81 | 0.01 -0.03 0.00 | 0.00 0.00 | -1.33 -1.33", "O9 | -2.23 -1.34 -2.73 | -0.01 0.00 0.00 | 0.00 0.00 | -1.38 -1.39", "O10 | -2.61 -1.36 0.19 | -0.04 -0.02 0.02 | 0.00 0.00 | -1.38 -1.38", "O11 | -2.60 1.52 -2.87 | -0.01 0.00 -0.01 | 0.00 0.00 | -1.39 -1.40", "O12 | -2.96 1.55 0.05 | -0.07 0.02 0.00 | 0.00 0.00 | -1.40 -1.40", "O13 | 0.69 -1.50 -3.33 | 0.05 -0.01 0.02 | 0.00 0.00 | -1.38 -1.38", "Hf1 | 1.54 -2.39 -1.63 | 0.08 0.09 0.11 | 0.00 0.01 | 2.76 2.76", "Hf2 | -1.82 2.52 1.56 | 0.03 -0.03 0.00 | 0.00 0.01 | 2.77 2.76", "Hf3 | 0.65 2.95 3.71 | 0.01 0.01 0.00 | 0.00 0.00 | 2.76 2.76"]}, "curves_in_HSE06": {"columns": "x | Q in u½Å | the cell's energy in eV above its own minimum, of Ba_Hf–W_Hf(0) | of Ba_Hf–W_Hf(-1). Brackets mark a point that the curve leaves out, as one charge's electrons are changing their state there or before it, and a dash one that wasn't obtained.", "points": ["-1.50 | -6.32 | 2.616 | –", "-1.14 | -4.80 | 1.422 | (3.499)", "-0.78 | -3.31 | 0.629 | (2.358)", "-0.42 | -1.78 | 0.168 | 1.482", "0.00 | 0.00 | 0.000 | 0.768", "0.25 | 1.06 | 0.050 | 0.454", "0.50 | 2.11 | 0.192 | 0.213", "0.75 | 3.17 | 0.420 | 0.057", "1.00 | 4.22 | 0.738 | 0.000", "1.40 | 5.91 | 1.489 | 0.181", "1.71 | 7.21 | 2.373 | 0.651", "1.99 | 8.39 | 3.535 | 1.457", "2.25 | 9.48 | 5.053 | 2.667"]}, "host_crystal": {"primitive_cell_Å": ["5.1136 0.0000 -0.0068", "0.0000 5.1816 0.0000", "-0.8647 0.0000 5.2237"], "supercell_matrix": [[-1, 2, -1], [1, 2, 1], [2, -1, -1]], "nearest_image_Å": 12.4, "means_over_directions_in_r²SCAN": {"optical_permittivity": 4.55, "static_permittivity": 17.6, "mean_longitudinal_optical_phonon_meV": 83}, "masses_of_one_band_and_valley_in_HSE06": {"electron": {"density_of_states": 1.6, "harmonic_mean": 1.3}, "hole": {"density_of_states": 3.1, "harmonic_mean": 2.7}}}, "notes_on_the_results": {"notes_with_values_in_HSE06_unless_they_name_another_method": ["When the lowest Ba_Hf–W_Hf(-1) was given a hole, it relaxed to a state 0.13 eV above the lowest Ba_Hf–W_Hf(0)."]}, "run_times": ["HSE06 relaxation and search for lower electronic states in our DFT code, 4 runs (144 atoms): 34 to 46 s each on one H100.", "HSE06 in our DFT code: both charges' relaxations, the points of both curves, and the searches for lower electronic states (144 atoms): 334 s on one H100.", "HSE06 relaxation of the perfect supercell, and band edges in the primitive cell, in our DFT code (144 atoms): 19 s on one H200.", "HSE06 electron–phonon couplings with the band edges in our DFT code (144 atoms): 181 s on one H100.", "DD-r²SCAN in our DFT code: both charges' relaxations, the points of both curves, and the searches for lower electronic states (144 atoms): 316 s on one H100.", "DD-r²SCAN relaxation of the perfect supercell, and band edges in the primitive cell, in our DFT code (144 atoms): 17 s on one H200.", "HISS in our DFT code: both charges' relaxations, the points of both curves, and the searches for lower electronic states (144 atoms): 379 s on one H100.", "HISS relaxation of the perfect supercell, and band edges in the primitive cell, in our DFT code (144 atoms): 49 s on one H200.", "r²SCAN in our DFT code: both charges' relaxations, the points of both curves, and the searches for lower electronic states (144 atoms): 1,229 s on 32 vCPUs (AMD EPYC 9755).", "r²SCAN relaxation of the perfect supercell, and band edges in the primitive cell, in our DFT code (144 atoms): 20 s on 32 vCPUs (AMD EPYC)."]}